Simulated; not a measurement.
{"formula": "Y2Al3Ge2", "space_group": "C2/m", "property": "Bader charges", "method": {"name": "r²SCAN, with Bader's analysis of the density", "program": "our DFT code", "known_error": "In our tests on over 100 crystals, our DFT code's and VASP's mean charges of an element differed by 0.01 e in the median, and by about 0.3 e at most, in perchlorates, where our DFT code's match a calculation with all the electrons."}, "notes": ["Sites are numbered by element in the order of the structure's list, and are given only where an element's atoms differ by 0.05 e or more.", "A Bader charge is not an oxidation state: in a salt it's usually smaller, and in an alloy it also counts how the atoms share the space.", "Our own script averages the atoms' charges, and gives any maximum of the density on a bond between two like atoms of a non-metal or metalloid to those atoms.", "Electrons between the atoms, as in an electride, count as an atom's unless the density has a maximum there."], "values": {"mean_charges_e": {"Y": 1.5, "Al": 0.16, "Ge": -1.74}, "charges_of_unlike_sites_e": {"Al1": 0.01, "Al2": 0.24}, "mean_basin_volumes_Å3": {"Y": 16.0, "Al": 17.5, "Ge": 26.8}}, "structure": {"cell": {"a": 10.268, "b": 4.056, "c": 6.75, "beta": 100.3}, "sites": [["Y", "4i", 0.3829, 0, 0.6834], ["Al", "2a", 0, 0, 0], ["Al", "4i", 0.3042, 0, 0.124], ["Ge", "4i", 0.0989, 0, 0.6421]], "relaxed_in": "r²SCAN", "starting_structure": "a calculated one from the Alexandria database"}, "ground_state": {"method": "r²SCAN", "program": "our DFT code", "energy_above_hull_meV_per_atom": 37, "magnetic_order": "none"}, "run_times": {"this_property": ["Our DFT code, r²SCAN single point with Bader charges (7 atoms, 750 k-points): 10 s on 16 vCPUs (AMD EPYC)."]}}